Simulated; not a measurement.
{"formula": "GaN", "crystal": "GaN", "space_group": "P6_3mc", "property": "how much a point defect lowers the lattice thermal conductivity", "of": {"defect": "O between the atoms", "charge": -2, "unpaired_electrons": 0, "masses_amu": {"O": 16.0}, "1e20_per_cm3_as_percent_of_the_atoms": 0.11}, "series": ["Defects between the atoms in GaN, at a charge of −2, as scatterers of heat", "O between the atoms in GaN, at each charge, as a scatterer of heat", "O between the atoms in different crystals, at a charge of −2, as a scatterer of heat"], "method": {"programs": "VASP 6.6.1 for the forces, phono3py 4.13 for three-phonon scattering and the Boltzmann equation, FourPhonon 1.3 for four-phonon scattering, and our own scripts for the sum over the three lowest branches, isotope scattering (by Tamura's formula), relaxations, force constants and T-matrix", "steps": ["The defect's spin and starting structure were taken from a separate search of ours in VASP, among several structures. By that search's energies in r²SCAN, set against HSE06's band edges, this is its stable charge for Fermi levels from 2.68 to 3.21 eV above the valence-band top, in a gap of 3.21 eV.", "It was relaxed in r²SCAN in supercells of 72 and 192 sites, and from r²SCAN's structure in HSE06 and in PBEsol in 72, each at that method's own lattice constants, in a uniform background charge. Since one k-point can distort a defect in the small supercell, r²SCAN relaxed it there with 3 symmetric ones, and the force that one alone then leaves was taken out of the other two methods' relaxations. Its distances and stretching constants are given for the large supercell in r²SCAN, and for the small one in the other two.", "In each of those, force constants were calculated for the guest and its first neighbours, and for any far-moved or spin-bearing atoms and their neighbours, by moves of ±0.02 Å, with symmetry used for equivalent atoms. HSE06 and PBEsol take the change from the small supercell to the large one from r²SCAN. Further out, to about 9 Å, the change in the force constants comes from the defect's strain and the pure crystal's third-order constants.", "Each phonon's rate of scattering is the T-matrix's, which holds to all orders for one defect in an endless crystal (after Mingo and others, 2010). It's averaged over the defect's orientations, multiplied by the concentration, and added to the phonon's other rates. A rate that is given for a frequency is a weighted mean over the phonons within about 12% of it, each scaled to it as the fourth power (or within about 20% and as the square, for the pure crystal's). So near a sharp resonance it can be far from the rate at that very frequency. Mass and bonds interfere, so their separate parts don't add up to the whole. A resonance here is a frequency at which one scattering channel's phase shift rises through an odd multiple of π/2, where that channel scatters as strongly as it can. It may be sharp or very broad, and is counted only if the shift goes on by at least 0.1π before it falls back. The shifts are found with the crystal's spectrum smoothed over about 0.2% of its highest frequency, so a resonance that needs a sharper feature of that spectrum, such as a flat band's edge, isn't counted. In 200 tests on coarser grids of frequencies and wavevectors, 96% gave the same result within 3%. In the others the lowest resonance moved by up to 60%, or was found on only one grid.", "The pure crystal was relaxed in each method, at 0 K and with no thermal expansion. HSE06's was relaxed in r²SCAN with the hybrid's change in the forces and stress added, as found in a supercell of 72 atoms.", "Its harmonic force constants come from moving each atom by ±0.02 Å, in r²SCAN in a supercell of 192 atoms. HSE06's and PBEsol's are those, plus the method's own difference from r²SCAN in 72 atoms. Each supercell has one k-point, away from Γ, and a cutoff of 420 eV. The dipoles' long-range part has VASP's Born charges in PBEsol, and the electronic permittivity in r²SCAN from our DFT code. It's multiplied by 1.05 in HSE06 and 0.91 in PBEsol, as fitted to their distant force constants.", "Its third- and fourth-order constants were fitted to the forces in small, randomly shaken supercells, in r²SCAN and in PBEsol. HSE06 has no fit of its own. It takes r²SCAN's, with the third order multiplied by 0.99, the ratio of the two methods' cubic forces in one shaken supercell.", "The conductivity is the lattice's alone, with three-phonon, four-phonon and natural isotope scattering, and is a mean over directions unless one is named. Relaxation times were summed over a mesh of 10,935 wavevectors, except in the three lowest branches, which our own script summed over 6,000 distinct ones that crowd towards Γ. There the three- and four-phonon rates are interpolated, with the three-phonon ones near Γ calculated on meshes two and four times as fine. For longer waves than were calculated, both are taken to fall as the square of the frequency. What the full solution of the Boltzmann equation adds to the relaxation times' result was taken from a mesh of 2,025 wavevectors, and the tunnelling between branches was added."], "known_error": "This method missed our pass mark against measurements at 300 K. For 11 impurities that give few free carriers, r²SCAN's added thermal resistivity is typically off by a factor of 1.6, either way, where the mark was 1.5. The worst three are off by 2.5 to 3, and the conductivity itself typically by 22%. Of 21 pairs of their samples that differ clearly, 15 are in the right order. A twelfth impurity gave no result. No interstitial is in that check. It's much worse for dopants that give free carriers. For five in Si, 3C-SiC and GaN, the measured added resistivity is typically four times r²SCAN's, and can be far more, probably because the carriers' own scattering is left out. So these values aren't those of a crystal with that many free carriers. The change in the force constants is cut off beyond the nearest atoms, in every method alike. Against r²SCAN's own forces for a frozen sound wave, on ten dopants, that put the bonds' part of the scattering off by about 10% in the middle of the acoustic band, and by a typical factor of 1.5 (2.7 at worst) at the lowest frequencies tested, either way. Against published calculations of 12 defects, r²SCAN's added resistivity is within 40% for nine. For three shallow dopants it's about two to four times smaller than theirs, which we haven't explained."}, "results": {"r²SCAN": {"mean_conductivity_at_300_K_without_free_carriers_W_per_m_K": {"pure": 236, "1e17 per cm³": 236, "1e18 per cm³": 231, "1e19 per cm³": 193, "1e20 per cm³": 94.0, "1e21 per cm³": 29.9}, "defects_per_cm3_that_lower_it_by": {"a tenth": 4.6e+18, "half": 5.8e+19}, "with_1e20_defects_per_cm3": {"fall_at_300_K_percent": 60, "added_thermal_resistivity_at_300_K_m_K_per_kW": 6.4, "conductivity_at_300_K_with_part_of_the_scattering_W_per_m_K": {"the change of the bonds alone, as if the guest had no mass": 96.7}, "other_conductivities_W_per_m_K": {"across c, at 300 K": {"pure": 234, "with_defects": 92.4}, "along c, at 300 K": {"pure": 241, "with_defects": 97.1}, "at 200 K": {"pure": 388, "with_defects": 128}, "at 400 K": {"pure": 169, "with_defects": 76.2}, "at 600 K": {"pure": 106, "with_defects": 56.9}, "with boundaries that limit free paths to 20 nm, at 300 K": {"pure": 21.3, "with_defects": 15.3}, "with boundaries that limit free paths to 100 nm, at 300 K": {"pure": 61.5, "with_defects": 30.9}, "with boundaries that limit free paths to 1000 nm, at 300 K": {"pure": 147, "with_defects": 53.9}}, "below_which_half_of_the_heat_is_carried_by_relaxation_times_at_300_K": {"frequency_THz": {"pure": 3.5}, "free_path_nm": {"pure": 350}}, "mean_scattering_rates_of_phonons_at_300_K_per_ns": {"1 THz": {"by_the_defects": 0.27, "by_their_bonds_alone": 0.26, "in_the_pure_crystal": 1.3}, "1.5 THz": {"by_the_defects": 1.4, "by_their_bonds_alone": 1.4, "in_the_pure_crystal": 2.2}, "2 THz": {"by_the_defects": 5.2, "by_their_bonds_alone": 4.9, "in_the_pure_crystal": 3.9}, "3 THz": {"by_the_defects": 53, "by_their_bonds_alone": 43, "in_the_pure_crystal": 12}, "4 THz": {"by_the_defects": 94, "by_their_bonds_alone": 89, "in_the_pure_crystal": 30}, "6 THz": {"by_the_defects": 78, "by_their_bonds_alone": 76, "in_the_pure_crystal": 27}}}, "lowest_resonance": {"frequency_THz": 3.7}, "the_guest's_neighbours": [{"to": "3 Ga", "distance_Å": 1.89, "stretching_constant_eV_per_Å2": 9.6}, {"to": "3 N", "distance_Å": 2.37, "stretching_constant_eV_per_Å2": 8.1}, {"to": "3 Ga", "distance_Å": 2.49, "stretching_constant_eV_per_Å2": -1.8}, {"to": "3 N", "distance_Å": 2.51, "stretching_constant_eV_per_Å2": 5.9}], "principal_stiffnesses_against_moving_that_atom_alone_eV_per_Å2": {"O": [14.2, 22.3, 22.3]}}, "HSE06": {"mean_conductivity_at_300_K_without_free_carriers_W_per_m_K": {"pure": 234, "1e17 per cm³": 234, "1e18 per cm³": 229, "1e19 per cm³": 194, "1e20 per cm³": 98.6, "1e21 per cm³": 32.3}, "defects_per_cm3_that_lower_it_by": {"a tenth": 5.1e+18, "half": 6.5e+19}, "with_1e20_defects_per_cm3": {"fall_at_300_K_percent": 58, "added_thermal_resistivity_at_300_K_m_K_per_kW": 5.9, "conductivity_at_300_K_with_part_of_the_scattering_W_per_m_K": {"the change of the bonds alone, as if the guest had no mass": 102}, "other_conductivities_W_per_m_K": {"across c, at 300 K": {"pure": 235, "with_defects": 98.1}, "along c, at 300 K": {"pure": 234, "with_defects": 99.5}, "at 200 K": {"pure": 390, "with_defects": 136}, "at 400 K": {"pure": 167, "with_defects": 79.3}, "at 600 K": {"pure": 104, "with_defects": 58.4}, "with boundaries that limit free paths to 20 nm, at 300 K": {"pure": 21.5, "with_defects": 15.5}, "with boundaries that limit free paths to 100 nm, at 300 K": {"pure": 60.9, "with_defects": 31.2}, "with boundaries that limit free paths to 1000 nm, at 300 K": {"pure": 144, "with_defects": 55.1}}, "below_which_half_of_the_heat_is_carried_by_relaxation_times_at_300_K": {"frequency_THz": {"pure": 3.4}, "free_path_nm": {"pure": 370}}, "mean_scattering_rates_of_phonons_at_300_K_per_ns": {"1 THz": {"by_the_defects": 0.23, "by_their_bonds_alone": 0.23, "in_the_pure_crystal": 1.2}, "1.5 THz": {"by_the_defects": 1.2, "by_their_bonds_alone": 1.2, "in_the_pure_crystal": 2.1}, "2 THz": {"by_the_defects": 4.4, "by_their_bonds_alone": 4.1, "in_the_pure_crystal": 3.9}, "3 THz": {"by_the_defects": 42, "by_their_bonds_alone": 34, "in_the_pure_crystal": 12}, "4 THz": {"by_the_defects": 98, "by_their_bonds_alone": 92, "in_the_pure_crystal": 30}, "6 THz": {"by_the_defects": 77, "by_their_bonds_alone": 74, "in_the_pure_crystal": 29}}}, "lowest_resonance": {"frequency_THz": 7.8}, "the_guest's_neighbours": [{"to": "3 Ga", "distance_Å": 1.88, "stretching_constant_eV_per_Å2": 9.4}, {"to": "3 N", "distance_Å": 2.36, "stretching_constant_eV_per_Å2": 8.2}, {"to": "3 N", "distance_Å": 2.49, "stretching_constant_eV_per_Å2": 6.3}, {"to": "3 Ga", "distance_Å": 2.51, "stretching_constant_eV_per_Å2": -1.9}], "principal_stiffnesses_against_moving_that_atom_alone_eV_per_Å2": {"O": [14.1, 22.0, 22.0]}}, "PBEsol": {"mean_conductivity_at_300_K_without_free_carriers_W_per_m_K": {"pure": 221, "1e17 per cm³": 220, "1e18 per cm³": 216, "1e19 per cm³": 182, "1e20 per cm³": 90.3, "1e21 per cm³": 29.0}, "defects_per_cm3_that_lower_it_by": {"a tenth": 4.9e+18, "half": 6.1e+19}, "with_1e20_defects_per_cm3": {"fall_at_300_K_percent": 59, "added_thermal_resistivity_at_300_K_m_K_per_kW": 6.5, "conductivity_at_300_K_with_part_of_the_scattering_W_per_m_K": {"the change of the bonds alone, as if the guest had no mass": 92.7}, "other_conductivities_W_per_m_K": {"across c, at 300 K": {"pure": 220, "with_defects": 89.1}, "along c, at 300 K": {"pure": 223, "with_defects": 92.7}, "at 200 K": {"pure": 367, "with_defects": 124}, "at 400 K": {"pure": 157, "with_defects": 73.0}, "at 600 K": {"pure": 97.0, "with_defects": 53.8}, "with boundaries that limit free paths to 20 nm, at 300 K": {"pure": 20.6, "with_defects": 14.9}, "with boundaries that limit free paths to 100 nm, at 300 K": {"pure": 58.6, "with_defects": 30.0}, "with boundaries that limit free paths to 1000 nm, at 300 K": {"pure": 138, "with_defects": 52.0}}, "below_which_half_of_the_heat_is_carried_by_relaxation_times_at_300_K": {"frequency_THz": {"pure": 3.4}, "free_path_nm": {"pure": 350}}, "mean_scattering_rates_of_phonons_at_300_K_per_ns": {"1 THz": {"by_the_defects": 0.29, "by_their_bonds_alone": 0.29, "in_the_pure_crystal": 1.3}, "1.5 THz": {"by_the_defects": 1.6, "by_their_bonds_alone": 1.5, "in_the_pure_crystal": 2.4}, "2 THz": {"by_the_defects": 5.9, "by_their_bonds_alone": 5.5, "in_the_pure_crystal": 4.1}, "3 THz": {"by_the_defects": 64, "by_their_bonds_alone": 52, "in_the_pure_crystal": 13}, "4 THz": {"by_the_defects": 87, "by_their_bonds_alone": 83, "in_the_pure_crystal": 33}, "6 THz": {"by_the_defects": 75, "by_their_bonds_alone": 73, "in_the_pure_crystal": 29}}}, "lowest_resonance": {"frequency_THz": 3.6}, "the_guest's_neighbours": [{"to": "3 Ga", "distance_Å": 1.89, "stretching_constant_eV_per_Å2": 8.7}, {"to": "3 N", "distance_Å": 2.35, "stretching_constant_eV_per_Å2": 7.7}, {"to": "3 Ga", "distance_Å": 2.49, "stretching_constant_eV_per_Å2": -1.6}, {"to": "3 N", "distance_Å": 2.5, "stretching_constant_eV_per_Å2": 5.6}], "principal_stiffnesses_against_moving_that_atom_alone_eV_per_Å2": {"O": [13.2, 20.2, 20.2]}}}, "agreement": "At 300 K, 1e20 of these defects per cm³ lower the mean conductivity by 60% in r²SCAN, 58% in HSE06 and 59% in PBEsol. So the methods agree closely on the added resistivity, whose largest value is 1.11 times the smallest. The lowest resonance is at 3.7 THz in r²SCAN, 7.8 THz in HSE06 and 3.6 THz in PBEsol.", "structure": {"host": {"cell_in_Å": {"r²SCAN": {"a": 3.189, "c": 5.193}, "HSE06": {"a": 3.184, "c": 5.18}, "PBEsol": {"a": 3.181, "c": 5.182}}, "sites_in_r²SCAN": [["Ga", "2b", 0.3333, 0.6667, 0.0], ["N", "2b", 0.3333, 0.6667, 0.3768]], "starting_structure": "a calculated one from the Materials Project"}, "the_guest's_place_in_r²SCAN_as_fractions_of_the_cell": [0.0, 0.0, 0.156], "nearby_atoms_in_r²SCAN_in_Å_from_the_guest_with_x_along_a_and_y_in_the_plane_of_a_and_b": [["O", 0.0, 0.0, 0.0], ["Ga", -1.5, -0.86, -0.77], ["Ga", 1.5, -0.86, -0.76], ["Ga", 0.0, 1.73, -0.76], ["N", -1.73, -1.0, 1.27], ["N", 1.73, -1.0, 1.27], ["N", 0.0, 2.0, 1.27], ["Ga", 0.0, -1.78, 1.74], ["Ga", -1.55, 0.89, 1.74], ["Ga", 1.55, 0.89, 1.74], ["N", 0.0, -1.96, -1.56], ["N", -1.7, 0.98, -1.56], ["N", 1.7, 0.98, -1.56]]}, "notes": {"on all the methods": ["These values are for this defect alone, spread at random, with no clusters or precipitates. The higher concentrations may be far more than the crystal can dissolve.", "A charged defect comes with free carriers or with other defects that balance its charge, and their own scattering is left out, as is any heat that carriers conduct. For a shallow dopant, the free carriers can scatter more than the dopant does.", "The charge's pull on the ions is included only within the supercell. In 16 tests in r²SCAN, carrying it on to 11 Å by Coulomb's law typically raised the added resistivity by about 10% (from −4 to +21%), so it's probably a little low here, unless other charges screen that pull. The rates at the lowest frequencies typically rose by half, and at most nearly threefold, while some others fell. In 56 more tests it moved the lowest resonance by over 10% in about a tenth, and at most by a factor of two.", "Spin–orbit coupling is left out.", "In r²SCAN, the added resistivity at 1e20 per cm³ changes by 1.8% without the finest mesh of wavevectors, by relaxation times.", "The pure crystal's own force constants and scattering rates were calculated once beforehand, in 599 core-hours, which the runs below leave out.", "VASP prints its BRMIX warning once in a charged cell's first, rough run, since that starts from neutral atoms' density. That one is harmless."]}, "run_times": ["r²SCAN relaxation in VASP, 3 runs (73 to 193 atoms): 232 to 3,532 s each on 32 vCPUs (AMD EPYC, Intel Xeon).", "r²SCAN relaxation in VASP (73 atoms): 162 s on 16 vCPUs (AMD EPYC).", "r²SCAN force constants in VASP, 2 runs (73 atoms): 678 to 3,046 s each on 16 vCPUs (AMD EPYC, Intel Xeon).", "the change in the force constants, and the supercell's stability, 4 runs: 2 s each on 4 vCPUs (AMD EPYC, Intel Xeon).", "r²SCAN force constants in VASP, 5 runs (193 atoms): 2,889 to 5,269 s each on 32 vCPUs (AMD EPYC, Intel Xeon).", "the T-matrix, and the Boltzmann equation in phono3py, 3 runs: 202 to 370 s each on 16 vCPUs (AMD EPYC, Intel Xeon).", "the scattering's phase shifts, for any resonances, 3 runs: 59 to 81 s each on 16 vCPUs (AMD EPYC, Intel Xeon).", "HSE06 relaxation in VASP (73 atoms): 733 s on 32 vCPUs (Intel Xeon).", "HSE06 force constants in VASP, 5 runs (73 atoms): 1,534 to 2,132 s each on 32 vCPUs (AMD EPYC, Intel Xeon).", "PBEsol relaxation in VASP (73 atoms): 244 s on 16 vCPUs (Intel Xeon).", "PBEsol force constants in VASP (73 atoms): 3,179 s on 16 vCPUs (AMD EPYC)."]}